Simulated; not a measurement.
{"formula": "GdNiGe2", "space_group": "Cmcm", "property": "electric field gradients and quadrupole couplings", "method": {"name": "r²SCAN", "program": "our DFT code", "known_error": "In our tests on 74 crystals, none a known magnet or with a U, 83 quadrupole couplings lay typically 10% from the measured ones, but small ones can be far off, and in four salts with nearly degenerate d orbitals Fe's Mössbauer splittings were mostly 1.6 to 3 times too large."}, "notes": ["The gradients are for atoms at rest. Vzz is the tensor's principal value of largest size. A coupling is the size of eQVzz/h, for the isotope's tabulated quadrupole moment Q (Stone, IAEA, INDC(NDS)-0833, 2021). A site's number counts its element's sites in the structure's order.", "Spin–orbit coupling is left out, which can move the gradients at and beside Gd. In our tests it moved some heavy elements' by next to nothing, and Bi's in Bi₂Se₃ by over half.", "The gradient at Ni is less sure than the known error says. In our repeats of gradients over 0.3 × 10²¹ V/m² that passed our other checks, our DFT code's and VASP's sizes differed by over a quarter at 17 of 48 sites of Ni and 12 of 44 of Ir, against 4% of all others.", "The gradient at Gd is less sure than the known error says: in our tests on three metals, Gd's was 0.4 to 1.6 times the measured one.", "The gradients are those of the magnetic state, whose order, uneven filling of the orbitals or slight distortion can give a site a gradient or an asymmetry that the structure's symmetry forbids. Where it makes a site's atoms differ, the largest is given. An NQR line leaves out the hyperfine field of that order, which would split it.", "The remaining notes are on the crystal's structure and ground state.", "r²SCAN can choose the wrong magnetic order in a metal."], "caution": "Some of these results are doubtful; see the notes after them.", "values": {"sites": {"Gd": {"Vzz_1e21_V_per_m2": 5.17, "asymmetry": 0.43, "Vzz_axis": "along b", "isotope": "155Gd", "quadrupole_coupling_size_MHz": 159, "highest_NQR_line_MHz": 81.7}, "Ni": {"Vzz_1e21_V_per_m2": -1.08, "asymmetry": 0.48, "isotope": "61Ni", "quadrupole_coupling_size_MHz": 4.25, "highest_NQR_line_MHz": 2.2}, "Ge1": {"Vzz_1e21_V_per_m2": 8.03, "asymmetry": 0.13, "isotope": "73Ge", "quadrupole_coupling_size_MHz": 38.1, "highest_NQR_line_MHz": 6.33}, "Ge2": {"Vzz_1e21_V_per_m2": -9.7, "asymmetry": 0.1, "isotope": "73Ge", "quadrupole_coupling_size_MHz": 46.0, "highest_NQR_line_MHz": 7.66}}}, "structure": {"cell": {"a": 4.134, "b": 16.656, "c": 4.143}, "sites": [["Gd", "4c", 0, 0.1085, 0.25], ["Ni", "4c", 0, 0.32, 0.25], ["Ge", "4c", 0, 0.4579, 0.25], ["Ge", "4c", 0, 0.7493, 0.25]], "relaxed_in": "r²SCAN", "starting_structure": "a calculated one from the Open Quantum Materials Database"}, "ground_state": {"method": "r²SCAN", "program": "our DFT code", "energy_above_hull_meV_per_atom": 0, "magnetic_order": "antiferromagnetic"}, "notes_on_the_results": {"notes": ["At Ni, Ge1 and Ge2, a coarser mesh of k-points may change the gradient by up to a quarter, or by 0.04 × 10²¹ V/m² where it is small.", "The remaining notes are on the crystal's structure and ground state.", "Learned potentials relaxed some other structures of this formula and put them higher, and DFT didn't calculate them, so one may still be lower."]}, "run_times": {"this_property": ["Our DFT code, r²SCAN single point with electric field gradients, 2 runs (8 atoms, spin-polarised): 84 s (1,296 k-points) and 1.9 min (2,750 k-points) on 16 vCPUs (AMD EPYC)."]}}